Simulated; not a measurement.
{"material": "Cr(110) on CaCO₃(10−14) (calcite structure)", "family": "metal films on ceramics with which they would react", "design": {"metal": "Cr(110)", "substrate": "CaCO3(10-14)"}, "interface": "Cr(110) on CaCO₃(10−14) (calcite structure)", "metal_structure": "bcc", "model": "A clean film on a clean face, at 0 K. It is strained to a common cell with at least six of its atoms to a layer, and never to a smaller one or a multiple of that, even where the two lattices match, so it usually meets the face at many different sites. The work of adhesion is the work to part them, or twice the metal's surface energy if that is less. The contact angle follows from it by the Young–Dupré equation.", "method": "r²SCAN+rVV10 with PAW at 450 eV, in our DFT code. The learned potential PET-MAD searched for the face's reconstruction and the film's placing, and DFT relaxed the lowest that it found, with the ceramic's lower half held and the film's outer layers rigid. There is no dipole correction. Each material's crystal and surface energy, and an insulator's band edges, were calculated once beforehand, and aren't among this design's timed runs.", "check_against_measurements": {"summary": "This method failed its check. On 45 pairs that would react, changes in the work of adhesion were 1.3 J/m² from those of liquid drops, mostly read at second hand, where 0.45 was allowed and predicting none gives 0.94. Under half of the large changes had the right sign. The drops' works were divided by 0.78, for temperature. A real drop lies on the products of its reaction, while this film lies on the unreacted crystal. The angle was not scored, and the height and any barrier are unchecked.", "properties": {}}, "warnings": ["This method makes chromium far too magnetic, with 2.4 to 2.8 μB inside test films and a lattice constant of 2.945 Å in our DFT code, and 2.7 μB and 2.950 Å for the crystal in VASP, against a measured 0.62 μB and 2.884 Å (as quoted by Harris-Lee et al. 2021, arXiv:2103.02532). Held nonmagnetic, in cells of other strains, its surface energy was a quarter higher, and its work to part about 0.1 J/m² higher on three oxides and 1.0 higher on one nitride. So its values needn't be real chromium's.", "The pair was screened for reactions by a potential with no spin, which can miss this metal's."], "work_of_adhesion_J_per_m2": 0.89, "work_to_part_J_per_m2": 0.89, "work_to_part_before_sides_relax_J_per_m2": 1.25, "work_to_part_by_PET_MAD_J_per_m2": 0.89, "given_back_as_sides_relax_J_per_m2": {"film": 0.1, "ceramic": 0.26}, "contact_angle_degrees": 136, "metal_surface_energy_J_per_m2": 3.13, "ceramic_surface_energy_mean_of_both_faces_J_per_m2": 0.64, "first_layer_above_highest_ceramic_atom_angstrom": 1.92, "first_layer_to_nearest_ceramic_atom": {"Cr–O": {"least_angstrom": 2.17, "mean_angstrom": 2.53, "film_atoms": 20, "film_atoms_near_the_least": 12, "near_means_within_angstrom": 0.35}, "Cr–Ca": {"least_angstrom": 2.96, "mean_angstrom": 3.43, "film_atoms": 20, "film_atoms_near_the_least": 6, "near_means_within_angstrom": 0.35}, "Cr–C": {"least_angstrom": 2.82, "mean_angstrom": 3.38, "film_atoms": 20, "film_atoms_near_the_least": 8, "near_means_within_angstrom": 0.35}}, "in_the_top_angstrom_of_a_cell_of_the_bare_face": "4 O, 2 C and 2 Ca", "area_angstrom2": 120.4, "film_principal_strains": [0.0174, -0.0351], "angle_as_laid_between_film_shortest_in_plane_bond_and_face_shortest_repeat_degrees": 53.3, "k_mesh": [3, 2, 1], "electron_barrier_with_HSE06_edges_eV": 2.73, "ceramic_HSE06_gap_on_its_mesh_eV": 7.19, "barrier_range_over_the_middle_atoms_eV": 0.26, "barrier_definition": "The bulk's HSE06 conduction edge, lined up on the electrostatic potential at the slab's middle atoms, less the slab's r²SCAN+rVV10 Fermi level. The range is the span of those atoms' line-ups. That span is between single sites of a thin, relaxed slab, and isn't the mean's error. In 173 test designs the innermost atoms alone moved the mean by at most about 0.25 eV.", "bulk_HSE06_and_r2SCAN_edges_seconds_on_16_CPUs": 52, "crystals": ["CaCO₃ is indexed in R-3c, with a = 4.994 Å, c = 16.799 Å, as DFT relaxed it. It started from the Crystallography Open Database's entry 9000965, which PET-MAD relaxed first."], "structure_relaxed_by_PET_MAD": {"cell_angstrom": [[-6.827, -4.242, 0.0], [7.906, -12.725, 0.0], [0.0, 0.0, 26.534]], "elements": ["O", "O", "O", "O", "O", "O", "Ca", "Ca", "Ca", "C", "C", "C", "C", "C", "C", "O", "O", "O", "Ca", "Ca", "Ca", "O", "O", "O", "O", "O", "O", "O", "O", "O", "O", "O", "O", "O", "O", "O", "Ca", "Ca", "Ca", "C", "C", "C", "C", "C", "C", "O", "O", "O", "Ca", "Ca", "Ca", "O", "O", "O", "O", "O", "O", "O", "O", "O", "O", "O", "O", "O", "O", "O", "Ca", "Ca", "Ca", "C", "C", "C", "C", "C", "C", "O", "O", "O", "Ca", "Ca", "Ca", "O", "O", "O", "O", "O", "O", "O", "O", "O", "Cr", "Cr", "Cr", "Cr", "Cr", "Cr", "Cr", "Cr", "Cr", "Cr", "Cr", "Cr", "Cr", "Cr", "Cr", "Cr", "Cr", "Cr", "Cr", "Cr", "Cr", "Cr", "Cr", "Cr", "Cr", "Cr", "Cr", "Cr", "Cr", "Cr", "Cr", "Cr", "Cr", "Cr", "Cr", "Cr", "Cr", "Cr", "Cr", "Cr", "Cr", "Cr", "Cr", "Cr", "Cr", "Cr", "Cr", "Cr", "Cr", "Cr", "Cr", "Cr", "Cr", "Cr", "Cr", "Cr", "Cr", "Cr", "Cr", "Cr", "Cr", "Cr", "Cr", "Cr", "Cr", "Cr", "Cr", "Cr", "Cr", "Cr", "Cr", "Cr", "Cr", "Cr", "Cr", "Cr", "Cr", "Cr", "Cr", "Cr"], "positions_angstrom": [[-0.38, -8.112, 5.501], [-3.015, -3.87, 5.501], [2.256, -12.354, 5.501], [3.876, -7.35, 5.5], [1.241, -3.108, 5.5], [6.512, -11.592, 5.5], [0.221, -11.637, 6.257], [-2.414, -7.395, 6.257], [-5.049, -3.153, 6.257], [-2.728, -10.549, 6.18], [-5.363, -6.307, 6.18], [-0.093, -14.79, 6.18], [0.654, -8.376, 6.18], [-1.981, -4.134, 6.18], [3.29, -12.618, 6.18], [-3.488, -9.5, 6.097], [-6.123, -5.259, 6.097], [-0.853, -13.742, 6.097], [3.62, -9.492, 6.256], [0.985, -5.25, 6.256], [6.255, -13.734, 6.256], [1.256, -9.523, 6.095], [-1.379, -5.281, 6.095], [3.892, -13.764, 6.095], [-1.699, -10.497, 6.98], [-4.334, -6.256, 6.98], [0.937, -14.739, 6.98], [1.159, -7.477, 6.979], [-1.476, -3.235, 6.979], [3.794, -11.718, 6.979], [3.626, -8.748, 8.45], [0.991, -4.506, 8.45], [6.261, -12.989, 8.45], [-1.745, -7.721, 8.451], [-4.381, -3.479, 8.451], [0.89, -11.963, 8.451], [1.618, -7.813, 9.227], [-1.018, -3.572, 9.227], [4.253, -12.055, 9.227], [1.229, -10.995, 9.227], [-1.407, -6.753, 9.227], [-4.042, -2.511, 9.227], [4.642, -8.874, 9.227], [2.007, -4.632, 9.227], [-0.628, -0.39, 9.227], [0.55, -9.902, 9.227], [-2.085, -5.661, 9.227], [3.185, -14.144, 9.227], [-1.796, -9.934, 9.227], [-4.431, -5.692, 9.227], [0.839, -14.176, 9.227], [2.686, -5.724, 9.227], [0.05, -1.483, 9.227], [5.321, -9.966, 9.227], [-0.41, -6.89, 10.04], [-3.044, -2.651, 10.032], [2.257, -11.115, 9.985], [-1.868, -12.158, 10.029], [-4.505, -7.92, 10.041], [0.794, -16.384, 9.99], [-2.017, -9.018, 11.566], [-4.66, -5.012, 11.584], [0.891, -13.064, 11.645], [2.115, -8.304, 11.587], [-0.324, -4.144, 11.57], [5.246, -12.47, 11.653], [-1.334, -12.71, 12.221], [-4.161, -8.427, 12.332], [1.046, -16.889, 12.214], [2.433, -7.522, 12.528], [-0.23, -3.092, 12.292], [5.084, -11.358, 12.272], [-1.024, -9.421, 12.267], [-3.81, -5.09, 12.516], [1.812, -13.702, 12.267], [1.744, -6.451, 12.782], [-0.967, -2.077, 12.099], [4.226, -10.506, 11.893], [1.899, -10.652, 12.2], [-0.717, -6.355, 12.334], [-3.322, -1.914, 12.226], [-0.439, -10.519, 12.023], [-3.159, -6.186, 12.758], [2.189, -14.853, 11.89], [3.536, -7.732, 13.223], [0.737, -3.039, 13.184], [5.921, -11.032, 13.238], [-0.547, -8.608, 13.188], [-3.499, -4.013, 13.215], [2.481, -13.1, 13.232], [-0.845, -13.689, 15.085], [-4.365, -15.646, 15.119], [0.679, -16.132, 15.157], [-2.825, -18.095, 15.116], [2.134, -18.761, 14.984], [-1.252, -20.771, 14.994], [3.846, -21.201, 15.279], [0.382, -23.252, 15.279], [5.351, -23.775, 15.0], [1.83, -25.882, 14.989], [-3.674, -13.338, 15.004], [-0.171, -11.31, 15.122], [-1.903, -15.966, 15.062], [1.464, -13.766, 15.064], [-0.408, -18.504, 15.108], [3.056, -16.502, 15.003], [1.139, -20.972, 15.009], [4.676, -19.087, 14.982], [2.642, -23.417, 14.981], [6.216, -21.529, 15.012], [-2.707, -14.633, 16.958], [0.689, -12.526, 16.968], [-1.14, -17.192, 16.979], [2.293, -15.058, 16.97], [0.425, -19.736, 16.961], [3.823, -17.613, 16.91], [2.036, -22.281, 17.006], [5.447, -20.158, 17.008], [3.59, -24.86, 16.908], [7.011, -22.721, 16.963], [-1.833, -12.346, 16.945], [-5.219, -14.458, 16.964], [-0.235, -14.841, 17.004], [-3.626, -16.993, 17.006], [1.343, -17.392, 16.964], [-2.09, -19.533, 16.948], [2.896, -19.92, 16.974], [-0.514, -22.04, 16.976], [4.534, -22.55, 16.98], [1.12, -24.67, 16.975], [-1.021, -13.598, 18.951], [-4.434, -15.719, 18.951], [0.56, -16.143, 18.951], [-2.853, -18.264, 18.951], [2.142, -18.688, 18.951], [-1.272, -20.809, 18.951], [3.723, -21.233, 18.951], [0.309, -23.354, 18.951], [5.304, -23.778, 18.951], [1.89, -25.899, 18.951], [-3.518, -13.386, 18.951], [-0.105, -11.265, 18.951], [-1.937, -15.931, 18.951], [1.477, -13.81, 18.951], [-0.356, -18.476, 18.951], [3.058, -16.355, 18.951], [1.225, -21.021, 18.951], [4.639, -18.9, 18.951], [2.806, -23.566, 18.951], [6.22, -21.445, 18.951], [-2.728, -14.658, 21.034], [0.686, -12.537, 21.034], [-1.146, -17.203, 21.034], [2.267, -15.082, 21.034], [0.435, -19.748, 21.034], [3.848, -17.628, 21.034], [2.016, -22.293, 21.034], [5.43, -20.172, 21.034], [3.597, -24.838, 21.034], [7.011, -22.718, 21.034], [-1.811, -12.325, 21.034], [-5.225, -14.446, 21.034], [-0.23, -14.87, 21.034], [-3.644, -16.991, 21.034], [1.351, -17.415, 21.034], [-2.063, -19.536, 21.034], [2.932, -19.96, 21.034], [-0.482, -22.081, 21.034], [4.513, -22.505, 21.034], [1.1, -24.626, 21.034]]}, "structure_relaxed_by_DFT": {"cell_angstrom": [[-6.827, -4.242, 0.0], [7.906, -12.725, 0.0], [0.0, 0.0, 26.534]], "elements": ["O", "O", "O", "O", "O", "O", "Ca", "Ca", "Ca", "C", "C", "C", "C", "C", "C", "O", "O", "O", "Ca", "Ca", "Ca", "O", "O", "O", "O", "O", "O", "O", "O", "O", "O", "O", "O", "O", "O", "O", "Ca", "Ca", "Ca", "C", "C", "C", "C", "C", "C", "O", "O", "O", "Ca", "Ca", "Ca", "O", "O", "O", "O", "O", "O", "O", "O", "O", "O", "O", "O", "O", "O", "O", "Ca", "Ca", "Ca", "C", "C", "C", "C", "C", "C", "O", "O", "O", "Ca", "Ca", "Ca", "O", "O", "O", "O", "O", "O", "O", "O", "O", "Cr", "Cr", "Cr", "Cr", "Cr", "Cr", "Cr", "Cr", "Cr", "Cr", "Cr", "Cr", "Cr", "Cr", "Cr", "Cr", "Cr", "Cr", "Cr", "Cr", "Cr", "Cr", "Cr", "Cr", "Cr", "Cr", "Cr", "Cr", "Cr", "Cr", "Cr", "Cr", "Cr", "Cr", "Cr", "Cr", "Cr", "Cr", "Cr", "Cr", "Cr", "Cr", "Cr", "Cr", "Cr", "Cr", "Cr", "Cr", "Cr", "Cr", "Cr", "Cr", "Cr", "Cr", "Cr", "Cr", "Cr", "Cr", "Cr", "Cr", "Cr", "Cr", "Cr", "Cr", "Cr", "Cr", "Cr", "Cr", "Cr", "Cr", "Cr", "Cr", "Cr", "Cr", "Cr", "Cr", "Cr", "Cr", "Cr", "Cr"], "positions_angstrom": [[-0.38, -8.112, 5.501], [-3.015, -3.87, 5.501], [2.256, -12.354, 5.501], [3.876, -7.35, 5.5], [1.241, -3.108, 5.5], [6.512, -11.592, 5.5], [0.221, -11.637, 6.257], [-2.414, -7.395, 6.257], [-5.049, -3.153, 6.257], [-2.728, -10.549, 6.18], [-5.363, -6.307, 6.18], [-0.093, -14.79, 6.18], [0.654, -8.376, 6.18], [-1.981, -4.134, 6.18], [3.29, -12.618, 6.18], [-3.488, -9.5, 6.097], [-6.123, -5.259, 6.097], [-0.853, -13.742, 6.097], [3.62, -9.492, 6.256], [0.985, -5.25, 6.256], [6.255, -13.734, 6.256], [1.256, -9.523, 6.095], [-1.379, -5.281, 6.095], [3.892, -13.764, 6.095], [-1.699, -10.497, 6.98], [-4.334, -6.256, 6.98], [0.937, -14.739, 6.98], [1.159, -7.477, 6.979], [-1.476, -3.235, 6.979], [3.794, -11.718, 6.979], [3.626, -8.748, 8.45], [0.991, -4.506, 8.45], [6.261, -12.989, 8.45], [-1.745, -7.721, 8.451], [-4.381, -3.479, 8.451], [0.89, -11.963, 8.451], [1.618, -7.813, 9.227], [-1.018, -3.572, 9.227], [4.253, -12.055, 9.227], [1.229, -10.995, 9.227], [-1.407, -6.753, 9.227], [-4.042, -2.511, 9.227], [4.642, -8.874, 9.227], [2.007, -4.632, 9.227], [-0.628, -0.39, 9.227], [0.55, -9.902, 9.227], [-2.085, -5.661, 9.227], [3.185, -14.144, 9.227], [-1.796, -9.934, 9.227], [-4.431, -5.692, 9.227], [0.839, -14.176, 9.227], [2.686, -5.724, 9.227], [0.05, -1.483, 9.227], [5.321, -9.966, 9.227], [-0.399, -6.887, 10.019], [-3.041, -2.65, 10.019], [2.261, -11.111, 9.971], [-1.866, -12.153, 10.014], [-4.498, -7.913, 10.022], [0.799, -16.382, 9.976], [-2.027, -8.96, 11.527], [-4.678, -5.012, 11.529], [0.866, -13.117, 11.489], [2.116, -8.333, 11.519], [-0.282, -4.201, 11.528], [5.206, -12.459, 11.527], [-1.291, -12.684, 12.213], [-4.188, -8.421, 12.32], [1.05, -16.864, 12.206], [2.44, -7.53, 12.447], [-0.203, -3.098, 12.188], [5.078, -11.349, 12.168], [-1.009, -9.403, 12.18], [-3.811, -5.083, 12.453], [1.808, -13.702, 12.144], [1.743, -6.468, 12.691], [-0.894, -2.088, 11.862], [4.244, -10.464, 11.799], [1.91, -10.658, 12.191], [-0.723, -6.391, 12.317], [-3.274, -1.881, 12.231], [-0.432, -10.478, 11.836], [-3.168, -6.182, 12.691], [2.24, -14.846, 11.792], [3.527, -7.742, 13.151], [0.68, -3.026, 13.159], [5.917, -11.067, 13.138], [-0.53, -8.666, 13.155], [-3.51, -4.017, 13.158], [2.416, -13.056, 13.107], [-0.976, -13.63, 15.164], [-4.428, -15.712, 15.133], [0.6, -16.176, 15.173], [-2.829, -18.262, 15.215], [2.112, -18.746, 14.983], [-1.287, -20.799, 14.994], [3.744, -21.266, 15.278], [0.293, -23.332, 15.279], [5.313, -23.811, 14.99], [1.829, -25.917, 14.982], [-3.592, -13.383, 15.022], [-0.124, -11.328, 15.147], [-1.921, -15.944, 15.032], [1.511, -13.829, 15.021], [-0.401, -18.482, 15.16], [3.045, -16.438, 15.023], [1.182, -21.054, 15.002], [4.675, -19.02, 14.958], [2.72, -23.487, 14.961], [6.175, -21.481, 14.999], [-2.738, -14.671, 17.182], [0.689, -12.56, 17.206], [-1.147, -17.209, 17.222], [2.266, -15.105, 17.199], [0.422, -19.78, 17.175], [3.837, -17.663, 17.148], [2.006, -22.304, 17.236], [5.427, -20.196, 17.236], [3.571, -24.853, 17.146], [6.987, -22.738, 17.171], [-1.837, -12.352, 17.188], [-5.231, -14.453, 17.177], [-0.221, -14.886, 17.209], [-3.644, -16.996, 17.211], [1.361, -17.438, 17.187], [-2.081, -19.572, 17.2], [2.918, -19.968, 17.195], [-0.505, -22.085, 17.194], [4.511, -22.545, 17.192], [1.097, -24.656, 17.194], [-1.03, -13.617, 19.306], [-4.443, -15.738, 19.306], [0.552, -16.162, 19.306], [-2.862, -18.283, 19.306], [2.133, -18.707, 19.306], [-1.281, -20.828, 19.306], [3.714, -21.252, 19.306], [0.3, -23.373, 19.306], [5.295, -23.798, 19.306], [1.882, -25.918, 19.306], [-3.527, -13.405, 19.306], [-0.113, -11.284, 19.306], [-1.946, -15.95, 19.306], [1.468, -13.829, 19.306], [-0.365, -18.495, 19.306], [3.049, -16.374, 19.306], [1.217, -21.04, 19.306], [4.63, -18.92, 19.306], [2.798, -23.585, 19.306], [6.212, -21.464, 19.306], [-2.736, -14.678, 21.388], [0.677, -12.557, 21.388], [-1.155, -17.223, 21.388], [2.258, -15.102, 21.388], [0.426, -19.768, 21.388], [3.84, -17.647, 21.388], [2.007, -22.313, 21.388], [5.421, -20.192, 21.388], [3.588, -24.858, 21.388], [7.002, -22.737, 21.388], [-1.82, -12.345, 21.388], [-5.234, -14.466, 21.388], [-0.239, -14.89, 21.388], [-3.653, -17.011, 21.388], [1.342, -17.435, 21.388], [-2.072, -19.556, 21.388], [2.923, -19.98, 21.388], [-0.49, -22.101, 21.388], [4.505, -22.525, 21.388], [1.091, -24.646, 21.388]]}, "notes_on_the_results": {"warnings": ["By PET-MAD's energies of known phases, these two would react, by 0.08 eV an atom. This is their contact before any new phase has grown."]}, "run_times": ["search of a film's placings with PET-MAD (170 atoms): 306 s on 16 vCPUs (AMD EPYC).", "r²SCAN+rVV10 relaxation of a slab in our DFT code (170 atoms): 1,965 s on 60 vCPUs (AMD EPYC).", "r²SCAN+rVV10 relaxation of a slab in our DFT code, 4 runs (80 to 90 atoms): 59 to 1,549 s each on 16 vCPUs (AMD EPYC, Intel Xeon).", "r²SCAN+rVV10 levels of a slab in our DFT code (170 atoms): 168 s on 60 vCPUs (Intel Xeon)."]}